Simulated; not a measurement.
{"formula": "Y2CoZn2", "space_group": "C2/m", "property": "magnetic ground state among collinear orders", "method": {"name": "r²SCAN", "program": "dft", "known_error": "On metals of V to Ni other than oxides and halides in our tests, it told rightly whether a magnet has a net moment or is an antiferromagnet in 82 of 96, made strong magnets' net moments 14% too large on average, and gave moments to 13 of 22 that have no magnetic order. Its competing phases and elements may have used any of our builds. Put on one zero, their energies agreed within 0.13 meV per atom in nine of ten, but about one magnetic run in fifty ended in another state."}, "notes": ["The moments are spins alone, and a site's is that within a sphere whose radius is about 0.4 of its atom's shortest bond.", "A label such as Y1 counts that element's sites, in the structure's order.", "r²SCAN puts the magnetic metals Cr, Fe and Co too low in energy beside many of their compounds, so one that has been made can seem unstable, most of all where that element is among its competing phases.", "Plain r²SCAN's moments in the antiferromagnetic metals that we tested were about right where the measured ones are large, but 1 to 2 μB too high where those are about 2 μB or less. Plain r²SCAN also gives moments, small or large, to many metals that have no magnetic order."], "caution": "Some of these results are doubtful; see the notes after them.", "values": {"magnetic_order": "antiferromagnetic", "kind_of_order_is_decided_in_this_method": false, "net_moment_μB_per_formula_unit": 0.0, "site_moments_μB": {"Y1": [0.03, -0.03], "Y2": [0.11, -0.11], "Co": [1.33, -1.33]}, "list_of_orders": [{"order": "the ground state's order (spins opposed in none of the Co–Co pairs at 3.72 Å, all at 4.23 Å, all at 5.65 Å and all at 6.67 Å)", "energy_meV_per_magnetic_atom": -0.3}, {"order": "parallel spins", "energy_meV_per_magnetic_atom": 0}, {"order": "spins opposed in none of the Co–Co pairs at 3.72 Å, all at 4.23 Å, all at 5.65 Å and none at 6.67 Å", "energy_meV_per_magnetic_atom": 6.5}, {"order": "spins opposed in none of the Co–Co pairs at 3.72 Å, none at 4.23 Å, none at 5.65 Å and all at 6.67 Å", "energy_meV_per_magnetic_atom": 12.5}, {"order": "spins opposed in all of the Co–Co pairs at 3.72 Å, half at 4.23 Å, half at 5.65 Å and all at 6.67 Å", "energy_meV_per_magnetic_atom": 87}]}, "structure": {"cell": {"a": 10.661, "b": 3.694, "c": 11.043, "beta": 111.02}, "sites": [["Y", "4i", -0.0046, 0, 0.3338], ["Y", "4i", 0.1942, 0, 0.1237], ["Co", "4i", 0.3064, 0, 0.6841], ["Zn", "4i", 0.3177, 0, 0.4513], ["Zn", "4i", 0.4719, 0, 0.1068]], "relaxed_in": "r²SCAN", "starting_structure": "a calculated one from the Alexandria database"}, "ground_state": {"method": "r²SCAN", "program": "dft", "energy_above_hull_meV_per_atom": 74}, "notes_on_the_results": {"notes": ["By their coarse meshes of k-points, the list's energies can be several meV off.", "The crystal's relaxation moved far from the starting structure.", "The magnetic order is undecided, since the lowest states are too close to rank with confidence. One of them has a net moment of 0.4 μB per formula unit, and the values are for another. Spins are parallel out to 3.69 Å, and opposed in all of the Co–Co pairs at 4.23 Å and in all at 5.64 Å.", "This is the lowest state found from 15 collinear starts. The list's distances and energies, per Co, are from rougher runs with fewer k-points, on the structure relaxed from parallel spins. With the two compared states relaxed and with the full k-points, this state lies 3.3 meV per Co below parallel spins. The list leaves out further states, from +14.0 up."]}}